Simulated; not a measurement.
{"formula": "PbGe3Br8", "space_group": "R-3m", "property": "electric field gradients and quadrupole couplings", "method": {"name": "r²SCAN+rVV10", "program": "dft", "known_error": "In our tests on 74 crystals, 83 quadrupole couplings of various elements lay typically 10% from the measured ones, and within 25% four times in five, though small ones can be far off."}, "notes": ["The gradients are for atoms at rest. Vzz is the tensor's principal value of largest size. A coupling is the size of eQVzz/h, for the isotope's tabulated quadrupole moment Q (Stone, IAEA, INDC(NDS)-0833, 2021). A site's number counts its element's sites in the structure's order.", "Spin–orbit coupling is left out, which can move the gradients at and beside Pb. In our tests it moved some heavy elements' by next to nothing, and Bi's in Bi₂Se₃ by over half.", "We haven't compared a gradient at Pb with measurement, so the known error doesn't cover it.", "The remaining notes are on the crystal's structure and ground state.", "Without spin–orbit coupling, the gap in r²SCAN+rVV10 of a halide of Tl or Pb is typically about 10% too narrow."], "values": {"sites": {"Pb": {"Vzz_1e21_V_per_m2": 5.09, "asymmetry": 0.0}, "Ge": {"Vzz_1e21_V_per_m2": 1.04, "asymmetry": 0.1, "isotope": "73Ge", "quadrupole_coupling_size_MHz": 4.94, "highest_NQR_line_MHz": 0.823}, "Br1": {"Vzz_1e21_V_per_m2": -2.32, "asymmetry": 0.0, "Vzz_axis": "along c", "isotope": "79Br", "quadrupole_coupling_size_MHz": 17.3, "highest_NQR_line_MHz": 8.65}, "Br2": {"Vzz_1e21_V_per_m2": -5.5, "asymmetry": 0.49, "Vzz_axis": "at 81° to its shortest bond (to Ge)", "isotope": "79Br", "quadrupole_coupling_size_MHz": 41.1, "highest_NQR_line_MHz": 21.3}}}, "structure": {"cell": {"a": 8.192, "c": 19.1}, "sites": [["Pb", "3a", 0, 0, 0], ["Ge", "9e", 0.5, 0, 0], ["Br", "6c", 0, 0, 0.2503], ["Br", "18h", 0.1564, 0.8436, 0.5808]], "relaxed_in": "r²SCAN+rVV10", "starting_structure": "a calculated one from the Alexandria database"}, "ground_state": {"method": "r²SCAN+rVV10", "program": "dft", "energy_above_hull_meV_per_atom": 33, "magnetic_order": "none"}, "notes_on_the_results": {"notes": ["By Löwdin's projections, Br1's p orbital along the axis of Vzz holds 1.78 electrons, and the two across it 1.74 each on average; Br2's p orbital along the axis of Vzz holds 1.79 electrons, and the two across it 1.75 each on average. These counts move charge from anions to cations, so they compare only between sites with like neighbours, and to about 0.03 electron. In our tests an imbalance of under 0.2 electron followed the gradient poorly.", "The remaining notes are on the crystal's structure and ground state.", "The crystal's relaxation began in space group C2/m with 12 atoms in the primitive cell, and ended within 0.03 Å of the higher symmetry of space group R-3m."]}, "run_times": {"this_property": ["r²SCAN+rVV10 single point with electric field gradients (12 atoms, 120 k-points): 13 s on 16 vCPUs (Intel Xeon).", "r²SCAN+rVV10 single point (12 atoms, 120 k-points): 14 s on 16 vCPUs (Intel Xeon).", "Together these used 7.2 vCPU-minutes."]}}